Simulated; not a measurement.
{"formula": "Li4BeBr6", "space_group": "Cc", "property": "relaxed structure and formation energy", "method": {"name": "r²SCAN+rVV10", "program": "dft"}, "notes": ["A learned potential took the relaxation's first steps, and DFT finished it. No distortion of lower symmetry was looked for, except any that an order of spins or orbitals brings, so the crystal may be unstable against one.", "The hull is built from a list of measured and predicted phases of these elements, in the same method. Most of those were relaxed by a learned potential and then loosely by DFT, which in a few left the potential's cell as it was.", "A label such as Li1 counts that element's sites, in the structure's order.", "The formation energy is relative to bcc Li, hcp Be and solid Br₂.", "Our list of phases has no other structure of this formula, so none was compared.", "The gap of a halide in r²SCAN+rVV10 is typically 25 to 35% too narrow, by our tests."], "structure": {"cell": {"a": 12.526, "b": 7.189, "c": 12.523, "beta": 110.11}, "sites": [["Li", "4a", 0, 0.0732, 0], ["Li", "4a", 0.1393, 0.2861, 0.3452], ["Li", "4a", 0.3269, 0.3899, 0.6952], ["Li", "4a", 0.35, 0.1069, 0.0075], ["Be", "4a", 0.0761, 0.2331, 0.7588], ["Br", "4a", 0.1271, 0.4784, 0.6863], ["Br", "4a", 0.14, 0.015, 0.2035], ["Br", "4a", 0.1465, 0.2548, 0.9427], ["Br", "4a", 0.3278, 0.2459, 0.5098], ["Br", "4a", 0.392, 0.2679, 0.2023], ["Br", "4a", 0.4542, 0.2685, 0.8878]], "relaxed_in": "r²SCAN+rVV10", "before_relaxation": {"source": "a calculated one from the Alexandria database", "space_group": "Cc", "cell": {"a": 12.734, "b": 7.353, "c": 12.851, "beta": 110.11}, "sites": [["Li", "4a", 0, 0.0677, 0], ["Li", "4a", 0.1419, 0.286, 0.3467], ["Li", "4a", 0.333, 0.3911, 0.6953], ["Li", "4a", 0.3498, 0.1056, 0.0031], ["Be", "4a", 0.0804, 0.2306, 0.7603], ["Br", "4a", 0.1367, 0.4723, 0.6953], ["Br", "4a", 0.1382, 0.0187, 0.2039], ["Br", "4a", 0.1446, 0.2424, 0.9406], ["Br", "4a", 0.3303, 0.2459, 0.51], ["Br", "4a", 0.3971, 0.2692, 0.1954], ["Br", "4a", 0.456, 0.2697, 0.8872]]}}, "values": {"formation_energy_eV_per_atom": -1.561, "energy_above_hull_meV_per_atom": 16, "cohesive_energy_eV_per_atom": 3.31, "band_gap_eV": 5.47, "gap_is_direct": true, "least_direct_gap_eV": 5.47, "density_g_per_cm3": 3.24, "volume_Å3_per_atom": 24.07, "magnetic_order": "none", "dimensions_of_bonding": 3, "is_polar": true, "nearest_neighbours_Å": {"Be–Br": 2.16, "Li–Br": 2.55}, "neighbours": {"Li1 and Li3": "4 Br at 2.55 to 2.58 Å [LiBr₄, with angles of 93 to 122°]", "Li2 and Li4": "4 Br at 2.55 to 2.64 Å [LiBr₄, with angles of 88 to 122°]", "Be": "4 Br (1 at 2.16, 2 at 2.17 and 1 at 2.18 Å) [BeBr₄ tetrahedron]", "Br1, Br2, Br3 and Br5": "1 Be at 2.16 to 2.18 Å and 2 Li at 2.55 to 2.64 Å", "Br4 and Br6": "4 Li at 2.55 to 2.58 Å"}, "shortest_distances_of_other_pairs_Å": {"Li–Be": 3.62, "Li–Li": 3.79}, "lowest_mixture_of_other_formulas": [{"formula": "Li2BeBr4", "space_group": "Pnma", "share_of_atoms": 0.636, "formation_energy_eV_per_atom": -1.486, "structure_is_by_analogy": true}, {"formula": "LiBr", "space_group": "Fm-3m", "share_of_atoms": 0.364, "formation_energy_eV_per_atom": -1.736, "structure_is_from": "the Materials Project"}], "energy_above_that_mixture_meV_per_atom": 16}, "notes_on_the_results": {"notes": ["Through its 4 Br, each Li shares corners with 8 Li (Li–Br–Li 96 to 136°) and 2 Be. Through its 4 Br, Be shares corners with 8 Li.", "No moments survive from a start with parallel spins.", "The band gap is direct, at Γ."], "on_the_method": {"known_error": "On compounds with a large volume per atom in our tests, it missed measured formation enthalpies by 0.06 eV per atom and volumes by 1.7% on average. Its competing phases and elements may have used any of our builds. Put on one zero, their energies agreed within 0.13 meV per atom in nine of ten, but about one magnetic run in fifty ended in another state."}}, "run_times": {"relaxation_and_ground_state": ["The learned potential PET-MAD, first guess at the structure, which DFT may not use (22 atoms): 14 s on 4 vCPUs (AMD EPYC).", "r²SCAN+rVV10 single point, 2 runs (22 atoms): 15 s (24 k-points, spin-polarised) and 17 s (81 k-points) on 16 vCPUs (Intel Xeon).", "r²SCAN+rVV10 relaxation (22 atoms, 24 k-points, 5 steps): 18 s on 16 vCPUs (Intel Xeon).", "r²SCAN+rVV10 single point with band energies, 2 runs (22 atoms, 24 k-points): 9 s (bands at 5 k-points) and 37 s (bands at 54 k-points) on 16 vCPUs (Intel Xeon).", "Together these used 27 vCPU-minutes."]}}